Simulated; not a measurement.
{"formula": "ZrTa2Mo", "space_group": "Immm", "property": "optical response and colour of a metal", "method": {"name": "r²SCAN", "program": "dft", "known_error": "In our tests on 21 metals, its reflectance near 633 nm missed the measured one by 4 percentage points in the median, but by 19 to 28 in copper, TiN and AuAl₂, and in an earlier test by 38 in VN."}, "notes": ["The spectrum is that of independent particles, without local fields or spin–orbit coupling. The free electrons' damping isn't calculated, but taken as 0.1 eV. The transitions between bands are smeared by 0.1 eV, and their lifetimes, which would smooth peaks and dips, are left out.", "A reflectance is a flat surface's at normal incidence, and the colour is that of its mirror reflection in daylight. They and ε are means over polarisations. The film is free-standing and has that mean ε, and the sunlight is AM1.5G. The sphere is far smaller than the wavelength, and a value for a range is a mean over photon energy. The dip is the lowest clear local minimum from 390 to 750 nm, and its place is only rough.", "The lowest plasmon is taken as the first energy at which ε₁ rises through zero with an ε₂ under 2, or under 5 if that zero is sharp. The strongest peak of energy loss can lie far higher. Over 8 eV ε₁ often grazes zero, so the plasmon can be many eV wide, and another zero could have counted. Its energy hasn't been tested against measurement."], "values": {"unscreened_plasma_energy_of_free_electrons_eV": 5.86, "least_unscreened_plasma_energy_over_polarisations_eV": 5.05, "polarisation_of_plasmon_and_onset": "along a", "lowest_plasmon_eV": 13.59, "interband_onset_eV": null, "reflectance_percent": {"450 nm": 50, "550 nm": 51, "633 nm": 57, "650 nm": 57}, "permittivity_at_633_nm": {"ε1": -1.8, "ε2": 21}, "dip_in_reflectance": {"wavelength_nm": 520, "reflectance_percent": 50}, "interband_ε2": {"0.5 eV": 77, "0.75 eV": 40, "1 eV": 27, "1.25 eV": 26, "1.5 eV": 24, "2 eV": 20, "3 eV": 19, "5 eV": 15}, "plasmonic_quality_−ε1/ε2_at_633_nm": 0.09, "colour_CIELAB": {"L*": 77, "a*": 4, "b*": 2, "C*": 4}, "sunlight_absorbed_by_an_opaque_piece_percent": 38, "daylight_through_a_10_nm_film_percent": 24, "width_of_hyperbolic_range_eV": 0.0, "absorption_of_a_small_sphere_in_water_um2_per_um3": {"400 to 700 nm": 13, "700 to 1350 nm": 4.9}, "mean_interband_ε2_from_800_to_2500_nm": 35}, "structure": {"cell": {"a": 3.278, "b": 4.763, "c": 9.463}, "sites": [["Zr", "2a", 0, 0, 0], ["Ta", "4j", 0.5, 0, 0.2692], ["Mo", "2c", 0.5, 0.5, 0]], "relaxed_in": "r²SCAN", "starting_structure": "a calculated one from the Alexandria database"}, "ground_state": {"method": "r²SCAN", "program": "dft", "energy_above_hull_meV_per_atom": 101, "magnetic_order": "none"}, "notes_on_the_results": {"notes": ["The free electrons' plasma energy is 5.86 eV (6.9 along a, 5.5 along b and 5.1 along c). The plasmon is given for light polarised along a, where the crystal conducts best. That polarisation's ε₁ first rises through zero at 2.16 eV, but with an ε₂ of 16 that is too damped to count as a plasmon. The lowest zero that is sharp, or has little loss, is the plasmon at 13.59 eV.", "For light polarised along a, the ε₂ of the transitions between bands is already over 1 at 0.3 eV, the lowest energy that is looked at, so no onset is given. A clear window, in which it stays under 1 just above the plasmon, is looked for only where the plasmon lies under 5 eV.", "At 633 nm, by axis, ε is −3.7 + 17i along a, −3.8 + 18i along b and 2.1 + 29i along c. Depending on the polarisation, it reflects 56% along a, 56% along b and 58% along c, a contrast of 2 points.", "The absorption of a small sphere of it in water has no strong, clear peak between 0.5 and 5 eV, but rises to 35 μm² per μm³ by 5 eV. The sphere's plasmon needs ε₁ near −3.5 and a small ε₂.", "From 1.35 eV to 2.26 eV, ε₁ is negative for one polarisation and positive for another, and that is the widest of several such stretches. But to count as hyperbolic it has to be larger in size than ε₂ in both, and no such range is 0.05 eV wide. Within that stretch it comes nearest at 1.59 eV, where ε is −8.7 + 22i along a, −15 + 24i along b and 6.8 + 25i along c."]}, "run_times": {"this_property": ["r²SCAN single point with independent-particle optics (4 atoms, 960 k-points, 480-point k-mesh for the optics, 70 bands, k·p interpolation between the k-points): 78 s on 4 vCPUs (Intel Xeon)."]}}